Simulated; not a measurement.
{"formula": "Ta0.75Ho0.25B2", "space_group": "P6/mmm", "property": "random alloy", "of": {"alloy": "Ta1-xHoxB2", "x": 0.25}, "method": {"name": "r²SCAN on a special quasirandom cell of 60 atoms, at 0 K and without the entropy of mixing", "program": "Our DFT code, and icet 4.0 for the arrangement", "known_error": "We have no test on such alloys, and in our tests on eight alloys of two metals, the mixing energy missed the measured or fitted one by 17 meV per atom on average, and by 48 in Cu–Au."}, "notes": ["Holding 4f in the core leaves false steps in volume: in our tests on insulators it was about 2% too large with Pr or Nd and 1 to 2% too small with Dy to Tm, against about 0.5% too large with La, Y or Lu. So the end members' difference in size, and the mixing energy that comes from it, can be far off where that difference is small.", "The distances are means over each shared site's 12 nearest atoms.", "Ho is calculated as trivalent, with its 4f electrons held in the core, so their moment and levels are left out. Its PAW file is pslibrary's, regenerated with an added f projector that was set by agreement with VASP.", "Holding 4f in the core leaves false steps in formation energy from one lanthanide to the next. Gd's and Lu's, with 4f in the valence, are 0.15 and 0.2 too weak on that scale. The steps are smaller in alloys. A frozen 4f shell overstates the lanthanides' contraction."], "structure": {"cell": {"a": 3.119, "c": 3.428}, "sites": [[{"Ta": 0.75, "Ho": 0.25}, "1a", 0, 0, 0], ["B", "2d", "1/3", "2/3", 0.5]], "relaxed_in": "r²SCAN", "starting_structure": "one between the relaxed TaB2 and HoB2, both begun in the structure of TaB2, which is a measured one from the Crystallography Open Database"}, "values": {"mixing_energy_meV_per_atom": -46.5, "interaction_parameter_eV_per_shared_site": -0.743, "formation_energy_eV_per_atom": -0.728, "density_g_per_cm3": 11.42, "volume_Å3_per_atom": 9.63, "volume_above_vegards_law_percent": -1.4, "mean_nearest_neighbour_distances_Å": {"Ta–B": 2.48, "Ho–B": 2.52}}, "ground_state": {"method": "r²SCAN", "program": "our DFT code", "energy_above_hull_meV_per_atom": 59}, "notes_on_the_results": {"notes": ["Among measured and predicted phases the hull is of HoTaB4 (P6/mmm), Ta5B12 (R-3m) and Ta3B4 (Immm), and lies 105 meV per atom below the end members in this structure, from which the mixing energy is taken.", "The mixing energy takes the end members on the cell's own k-points, and would be −46.7 meV per atom with them on their usual meshes. In our tests on small cells of metals, the k-points left errors of up to 4 meV per atom in the mixing energy.", "Neither end member was found to have moments outside the 4f shells of Ho, which are held in the core, and the cell was calculated without spin.", "The structure is the supercell's average, in TaB2's symmetry, and the atoms lie up to 0.09 Å from its sites. A learned potential took the relaxation's first steps, and DFT finished it.", "The formation energy is relative to hcp Ho (taken without spin, though weak 5d moments would lower that metal by about 20 meV per atom in r²SCAN with 4f frozen), bcc Ta and α-rhombohedral B."]}, "run_times": {"this_property": ["Our DFT code, r²SCAN single point, 5 runs (3 atoms): from 3 s (448 k-points, spin-polarised) to 25 s (3,600 k-points) on 4 vCPUs, summing to 38 s.", "Our DFT code, r²SCAN relaxation (3 atoms, 1,584 k-points, 5 steps): 4 s on 4 vCPUs (Intel Xeon 6975P-C).", "Our DFT code, r²SCAN relaxation (3 atoms, 8,820 k-points, 6 steps): 3 s on one H100 GPU.", "Our DFT code, r²SCAN single point with band energies (3 atoms, 2,028 k-points, bands at 540 k-points): 5 s on 4 vCPUs (Intel Xeon 6975P-C).", "Our DFT code, r²SCAN single point with density of states (3 atoms, 6,137 k-points): 4 s on 4 vCPUs (AMD EPYC 9R05).", "Our DFT code, r²SCAN+SOC single point with density of states (3 atoms, 6,137 k-points): 3 s on one H100 GPU.", "The learned potential PET-OMat, first guess at the structure, which DFT may not use (3 atoms): 10 s on 4 vCPUs (AMD EPYC).", "Our DFT code, r²SCAN single point, 5 runs (3 atoms): from 5 s (294 k-points, spin-polarised) to 6 s (1,089 k-points, spin-polarised, light settings) on 4 vCPUs (AMD EPYC), summing to 27 s.", "Our DFT code, r²SCAN single point, 2 runs: 13 s (3 atoms, 3,600 k-points) and 2.1 min (60 atoms, 180 k-points) on 16 vCPUs (AMD EPYC).", "Our DFT code, r²SCAN relaxation, 4 runs (3 atoms): from 6 s (8×8×8 k-mesh, 5 steps) to 13 s (6,800 k-points, 5 steps) on 4 vCPUs (AMD EPYC), summing to 32 s.", "Our DFT code, r²SCAN relaxation (60 atoms, 80 k-points, 4 steps): 99 s on 16 vCPUs (AMD EPYC).", "Our DFT code, r²SCAN single point with band energies (3 atoms, 1,440 k-points, bands at 414 k-points): 6 s on 4 vCPUs (AMD EPYC).", "The learned potential PET-OMat, relaxations of the shaken end members, with the choice of their supercell (60 atoms): 26 s on 4 vCPUs (AMD EPYC).", "icet and the learned potential PET-OMat, search for a special quasirandom structure, and its relaxation to start DFT from (60 atoms): 24 s on 4 vCPUs (AMD EPYC).", "Together these used 75 vCPU-minutes and 6 s of an H100.", "Of these, the runs added for a random alloy's supercell (methods run: r²SCAN, a learned potential) used 75 vCPU-minutes and 3 s of an H100.", "A calculation may also rest on runs that weren't added for it.", "Its runs, timed or not, include those on its pure end members."]}}